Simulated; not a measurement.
{"formula": "Y2CuGa3", "space_group": "P3m1", "property": "electron–phonon coupling and superconductivity", "method": {"name": "Harmonic phonons and their coupling to the electrons by linear response in r²SCAN, without spin–orbit coupling, and then the isotropic Eliashberg equations, with an assumed μ* of 0.13, the conventional value (arXiv:cond-mat/9604124), which we take at the phonons' root mean square energy", "program": "dft", "known_error": "In our tests on 39 superconductors it gave 0.3 to 5.5 times the measured transition temperature, and typically 1.3 times, on 20 its λ was typically 1.5 times the value inferred from experiment, and a few metals that hardly superconduct, or don't, got transitions of up to 12 K."}, "notes": ["The mesh of phonons stands for a supercell 13 Å wide. The electrons' smearing of 0.4 eV, with which the phonons were calculated, can hide a weak charge-density wave. For the sums over the Fermi surface, the phonons and their coupling were interpolated onto a much denser mesh.", "With an eighth of the points on the mesh for the Fermi surface, λ comes out within 1%. The full mesh's density of states is within 3% of the converged one. The phonons' own mesh wasn't refined. At q = (0.5, 0, 0) and q = (0.5, 0, 0.5) in the reciprocal axes of the cell that is given, where a distortion would double the primitive cell, the phonons are merely interpolated, so an instability there could be missed.", "A transition temperature of zero means that none was found down to 0.1 K."], "values": {"electron_phonon_coupling_lambda": 0.18, "lambda_by_the_element_that_moves": {"Y": 0.06, "Cu": 0.03, "Ga": 0.09}, "three_lowest_branches_share_of_lambda_percent": 25, "most_strongly_coupled_share_of_the_zone_that_gives_half_of_lambda_percent": 20, "superconducting_temperature_K": 0.0, "superconducting_temperature_at_other_mu_star_K": {"0.10": 0, "0.16": 0}, "superconducting_temperature_anisotropic_K": 0.0, "sommerfeld_coefficient_with_phonon_enhancement_mJ_per_K2_per_mol_of_formula_units": 3.1, "states_of_both_spins_at_fermi_level_per_eV_per_atom": 0.19, "plasma_energy_eV": 2.5, "root_mean_square_fermi_speed_1e6_m_per_s": 0.5, "coupling_weighted_logarithmic_mean_phonon_energy_meV": 15, "coupling_weighted_root_mean_square_phonon_energy_meV": 17, "lambda_times_mean_square_phonon_energy_meV2": 54, "phonon_energy_below_which_half_of_lambda_lies_meV": 15, "highest_phonon_energy_meV": 29}, "structure": {"cell": {"a": 4.333, "c": 7.286}, "sites": [["Y", "1a", 0, 0, 0], ["Y", "1a", 0, 0, 0.4692], ["Cu", "1b", "1/3", "2/3", 0.2003], ["Ga", "1b", "1/3", "2/3", 0.7789], ["Ga", "1c", "2/3", "1/3", 0.2518], ["Ga", "1c", "2/3", "1/3", 0.6888]], "relaxed_in": "r²SCAN", "starting_structure": "a calculated one from the Materials Project"}, "ground_state": {"method": "r²SCAN", "program": "dft", "energy_above_hull_meV_per_atom": 1, "magnetic_order": "none"}, "run_times": {"this_property": ["r²SCAN single point, 2 runs (6 atoms): 7 s (108 k-points) and 24 s (972 k-points) on 4 vCPUs (Intel Xeon).", "r²SCAN relaxation (6 atoms, 375 k-points, 2 steps): 14 s on 4 vCPUs (Intel Xeon).", "r²SCAN DFPT electron–phonon coupling with its ground state, Boltzmann resistivity and Eliashberg equations (6 atoms, 486 k-points, 18-point q-mesh, 9,216-point fine k- and q-mesh): 12 min on 60 vCPUs (Intel Xeon).", "Together these used 12 vCPU-hours."]}}